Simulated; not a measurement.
{"formula": "KAu2O4", "space_group": "I4_1/a", "property": "a calculation that gave no result", "of": {"calculation": "the phonons' Boltzmann equation", "settings": {"functional": "r2SCAN", "temperature": 300, "grain": 100}}, "method": {"name": "the phonons' Boltzmann equation, for the crystal as relaxed in r²SCAN", "program": "dft"}, "notes": ["The remaining notes are on the crystal's structure and ground state.", "Without a U, r²SCAN can turn an insulating oxide or halide with moments into a metal.", "r²SCAN can give a metal moments that are too large, or that the real one lacks, and can choose the wrong order."], "caution": "The crystal's structure or ground state is in some doubt; see the notes after the results.", "structure": {"origin_choice": 2, "cell": {"a": 6.518, "c": 10.119}, "sites": [["K", "4a", 0, 0.25, 0.125], ["Au", "8d", 0, 0, 0.5], ["O", "16f", 0.147, 0.0056, 0.3298]], "relaxed_in": "r²SCAN", "starting_structure": "a calculated one from the Alexandria database"}, "ground_state": {"method": "r²SCAN", "program": "dft", "energy_above_hull_meV_per_atom": 0, "magnetic_order": "ferromagnetic", "kind_of_order_is_decided_in_this_method": false}, "notes_on_the_results": {"notes": ["The conductivity isn't settled, since in 1 of the first 2 pairs of displaced supercells the electrons settled with other magnetic moments than the crystal's at rest. The supercells have other k-points and another smearing than the ground state, which can change a metal's moments too.", "The remaining notes are on the crystal's structure and ground state.", "The magnetic order is undecided, since the lowest states are too close to rank with confidence."]}, "run_times": {"this_calculation": ["Drawing of randomly displaced supercells: 1 s on 4 vCPUs (AMD EPYC).", "r²SCAN single point, 4 runs (spin-polarised): from 72 s (70 atoms, 16 k-points) to 98 s (42 atoms, 36 k-points) on 16 vCPUs, summing to 5.8 min.", "Together these used 94 vCPU-minutes."]}}